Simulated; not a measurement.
{"formula": "CaSb10O10S6", "space_group": "C2/c", "property": "point defect", "of": {"defect": "interstitial H"}, "method": {"name": "r²SCAN supercell at one k-point, searched from several starting structures in PBEsol, corrected for its size, and set against HSE06's band edges", "program": "VASP 6.6.1, with our DFT code for the band edges and the permittivity, and pydefect 0.10.1 for the correction"}, "notes": ["Charges from +1 to −1 were calculated, in a supercell of 108 atoms whose images lie 11.4 Å apart. There, at one mean-value k-point, away from Γ, VASP relaxed eleven defect structures with PBEsol, and then, with r²SCAN, the best at each charge that the defect held. A relaxation stops, often at its first step in the second functional, once it is predicted to gain under 4 meV more in the first or 8 meV in the second, and that gain is counted. One that runs out of steps may have up to 50 meV left. The size correction (after Kumagai and Oba) uses a static permittivity taken as 15 to 26 by axis. In our DFT code's perturbation theory with r²SCAN a polar vibration is too near zero in frequency to fix the permittivity, and that vibration is taken as real and very soft.", "The band edges are HSE06's, by our DFT code, 2.5 eV apart. Aligned by the mean electrostatic potential, HSE06's valence-band top lies 0.31 eV below r²SCAN's, and its conduction-band bottom 0.18 eV above r²SCAN's, whose gap is 2.02 eV with the supercell's settings. These values leave out spin–orbit coupling, which narrows the ground state's gap by 0.04 eV. Unless it is said below, a deep level stays put while those edges move, so its depth changes by that edge's shift.", "Only its likeliest places were calculated, so a lower one may have been missed. Only the nearest neighbours are listed, so longer bonds may be left out.", "The remaining notes are on the crystal's structure and ground state.", "The gap in r²SCAN is typically 20 to 30% too narrow, by our tests."], "caution": "Some of these results are doubtful; see the notes after them.", "structure": {"cell": {"a": 25.599, "b": 5.721, "c": 17.142, "beta": 117.58}, "sites": [["Ca", "4e", 0, 0.0513, 0.25], ["Sb", "8f", 0.0484, 0.4932, 0.9096], ["Sb", "8f", 0.0601, 0.056, 0.0836], ["Sb", "8f", 0.097, 0.3885, 0.7501], ["Sb", "8f", 0.1638, 0.1131, 0.4503], ["Sb", "8f", 0.2261, 0.4095, 0.1324], ["O", "8f", 0.0242, 0.1698, 0.4815], ["O", "8f", 0.0298, 0.3844, 0.1796], ["O", "8f", 0.0438, 0.1439, 0.6637], ["O", "8f", 0.0615, 0.2808, 0.8251], ["O", "8f", 0.0824, 0.2451, 0.3717], ["S", "8f", 0.1723, 0.0722, 0.3119], ["S", "8f", 0.1751, 0.2533, 0.6417], ["S", "8f", 0.2043, 0.4836, 0.9742]], "relaxed_in": "r²SCAN", "starting_structure": "a measured one from the Crystallography Open Database"}, "values": {"stable_charges": null, "transition_levels": null, "formation_energy_with_fermi_level_at_valence_band_top_eV": null, "formation_energy_with_fermi_level_in_mid_gap_eV": null}, "ground_state": {"method": "r²SCAN", "program": "our DFT code", "energy_above_hull_meV_per_atom": 0, "magnetic_order": "none"}, "notes_on_the_results": {"notes": ["The perfect crystal gains by a distortion that a defect or a carrier set off in another calculation, so it is probably unstable at 0 K, and these numbers are for the undistorted form.", "The defect's levels aren't settled, since at a charge of 0 a run didn't finish or didn't settle.", "The study goes on without counting those runs of the defect, so none of the numbers below is settled. As the Fermi level rises through the gap, the defect's charge goes from +1 to −1. (+1/−1) lies 1.47 eV above the valence-band top and 1.03 eV below the conduction-band bottom. It takes more than one electron at once (negative U), and there the charge 0 lies 0.31 eV higher with its electron self-trapped (and its self-interaction taken out). A missing state could only deepen the donor and acceptor levels.", "At a charge of +1, it has 1 S at 1.35 Å. At a charge of −1, it has 1 Sb at 1.75 Å.", "Formation energy, not settled: 0.92 eV with the Fermi level in mid-gap (−0.33 eV at the valence-band top and 0.11 eV at the conduction-band bottom), under the conditions of growth that favour the defect most, with a chemical potential, counted from the element at 0 K, of −0.71 eV for H, in equilibrium with H₂ gas at 1000 K and 1 bar. Steam and other gaseous compounds are counted only as solids at 0 K, so in a crystal that hydrogen reduces easily the true energy is higher. Where the energy is below zero, the defect would form until it had moved the Fermi level. From H₂ gas at 1000 K and 1 bar, whatever else that would form, H⁺ costs −0.33 eV with the Fermi level at the valence-band top.", "At a charge of 0 the defect can capture a hole from the valence-band top, which frees 1.78 eV. Its luminescence isn't settled, since its levels aren't, so these numbers are only for information. The atoms then move, by 7.7 amu^½ Å in mass-weighted distance, and give 0.90 eV to phonons, so the emission peaks at 0.88 eV. Of that relaxation, 0.16 eV is the correction for the cell's size, mostly for the ions' polarisation beyond it. The motion and its forces are only those within the cell. By the forces that set off that motion, the phonons' mean energy is 18 meV, and so the Huang–Rhys factor is 50. That makes the band 0.30 eV wide at half its height in the cold, and 0.52 eV at 300 K. The two states' parabolas cross 0.21 eV up, which is the classical barrier to capture without light. Any error in HSE06's gap passes into these energies. This capture is at the level (+1/0), 1.78 eV above the valence-band top and 0.73 eV below the conduction-band bottom. That isn't among the levels above, since the state at a charge of 0 misses being stable by 0.31 eV where it comes nearest. In that state the electron traps itself. 48% of its orbital is on one Sb, with 12% on one S nearby. The Sb's 3 bonds to S, of 2.41 to 2.51 Å, change by between −0.03 and +0.58 Å. The Sb moves 0.56 Å relative to those neighbours.", "At a charge of +1 and 0 at least one starting structure didn't settle, or rearranged the whole cell, and is left out."], "on_the_method": {"known_error": "This sort of defect wasn't checked systematically, but donors' levels deeper than 0.1 eV were 0.4 eV from measured ones on average, and anion vacancies' 0.6 eV; formation energies were 0.5 eV off for Schottky and Frenkel pairs, nearly all in halides, and a like calculation of neutral oxygen vacancies was 0.8 eV off."}}, "run_times": {"this_property": ["Our DFT code, HSE06 single point with band energies (54 atoms, 5 k-points, bands at 4 k-points): 12 min on 32 vCPUs (AMD EPYC).", "Our DFT code, r²SCAN single point with band energies (54 atoms, 24 k-points, bands at 4 k-points): 27 s on 16 vCPUs (AMD EPYC).", "Our DFT code, r²SCAN DFPT Γ-point phonons, permittivity and Born charges with their ground state (54 atoms, 24 k-points, further k-points of its own for the field's response): 15 min on 16 vCPUs (AMD EPYC).", "Our DFT code, r²SCAN DFPT Γ-point phonons with their ground state (54 atoms, 60 k-points): 40 min on 16 vCPUs (AMD EPYC).", "pydefect, finite-size charge corrections, 18 runs: 2 to 8 s each on 4 vCPUs, summing to 67 s.", "Its runs, timed or not, include those on the perfect crystal, and any on an element, but not those behind its hull of competing phases."]}}